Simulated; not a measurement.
{"material": "amorphous Ge₄₃Si₁₉Te₃₈", "nominal_atomic_percent": {"Ge": 43.0, "Si": 19.0, "Te": 38.0}, "how_its_cells_were_made": "A learned potential (a NEP) cooled 6 melts of about 100 atoms (starting temperature 1200 K) at 0.7 K/ps, under 0.3 GPa, and another, PET-MAD, annealed them. VASP, in r²SCAN+rVV10 without spin, then relaxed each glass's atoms and volume at 0 K. The melts were cooled under a load, which was chosen to bring six trial glasses near their measured densities. So fast a quench leaves more disorder than a real glass has, and the composition may really crystallise or unmix.", "cell": "Number 1 of 6. One cell's values scatter about the glass's.", "atoms_in_the_cell": {"Ge": 43, "Si": 19, "Te": 38}, "structure": {"method": "A learned potential's quench, last relaxed in r²SCAN+rVV10 by our DFT code.", "cubic_cell_side_angstrom": 14.178, "positions_angstrom": {"Ge": [[8.71, 8.38, 8.8], [6.13, 5.9, 10.1], [11.94, 2.97, 10.82], [1.58, 0.22, 10.64], [7.41, 8.5, 1.08], [6.91, 7.14, 12.1], [1.87, 9.59, 7.28], [10.87, 2.45, 5.03], [2.34, 6.68, 4.61], [4.74, 13.13, 8.54], [4.93, 5.9, 1.34], [1.74, 13.0, 0.24], [7.02, 6.78, 7.91], [11.34, 3.05, 13.22], [13.61, 14.12, 0.5], [12.47, 11.0, 2.13], [3.78, 13.38, 10.82], [12.85, 11.11, 6.6], [14.09, 11.2, 4.31], [1.72, 4.88, 3.06], [9.6, 0.45, 1.85], [8.33, 10.56, 7.7], [13.91, 13.82, 12.16], [0.68, 3.4, 14.0], [1.36, 2.53, 9.86], [12.13, 0.38, 10.62], [5.0, 3.8, 10.72], [4.14, 4.41, 13.06], [12.87, 2.26, 0.8], [5.66, 8.47, 4.21], [5.04, 0.44, 3.39], [5.57, 11.75, 0.76], [8.67, 2.31, 10.65], [5.94, 10.95, 8.6], [14.17, 3.67, 11.62], [12.24, 7.32, 13.55], [8.39, 5.53, 13.18], [4.15, 9.19, 8.14], [3.39, 3.5, 8.92], [11.47, 9.08, 6.48], [9.22, 10.13, 0.25], [10.75, 5.31, 14.05], [0.47, 11.41, 12.13]], "Si": [[9.53, 12.67, 8.26], [13.08, 0.06, 8.44], [6.1, 0.9, 8.2], [11.57, 13.08, 7.09], [8.3, 0.36, 7.48], [2.8, 5.72, 8.25], [2.73, 13.22, 7.18], [8.15, 0.04, 5.17], [0.24, 10.89, 8.44], [8.2, 8.83, 11.08], [6.33, 1.85, 10.34], [5.16, 4.14, 5.69], [0.8, 7.74, 6.07], [12.09, 3.08, 2.94], [5.35, 7.85, 6.56], [11.57, 0.07, 5.07], [3.94, 6.06, 6.23], [4.55, 2.35, 7.1], [0.92, 13.12, 8.68]], "Te": [[3.34, 8.5, 3.04], [4.22, 3.61, 3.3], [0.97, 5.9, 0.7], [6.77, 10.92, 11.09], [0.34, 6.05, 7.89], [2.99, 2.17, 14.1], [10.57, 5.07, 2.47], [13.84, 2.4, 7.84], [14.1, 3.59, 4.4], [13.49, 9.76, 10.47], [2.83, 1.1, 5.69], [9.9, 2.16, 8.28], [9.13, 9.56, 5.39], [7.58, 4.68, 6.39], [9.86, 12.77, 3.85], [6.86, 10.46, 2.85], [2.73, 11.31, 5.51], [8.95, 4.93, 10.64], [3.11, 11.05, 11.8], [9.98, 12.98, 10.73], [6.07, 12.84, 5.21], [11.3, 12.68, 0.37], [6.96, 14.0, 1.32], [6.6, 3.95, 0.15], [7.08, 6.57, 3.01], [9.19, 1.58, 13.16], [8.33, 2.23, 3.94], [11.1, 7.47, 8.52], [3.46, 12.61, 2.32], [13.88, 13.89, 4.12], [5.18, 8.19, 13.76], [12.87, 7.75, 4.7], [5.67, 0.31, 12.22], [10.43, 9.22, 12.19], [3.63, 7.38, 10.03], [10.85, 8.87, 1.93], [0.53, 10.45, 0.5], [14.0, 6.29, 11.65]]}}, "density": {"method": "The volume that VASP's r²SCAN+rVV10 gave after the learned potential's quench.", "known_error": "It was about 4% under the measured density in 32 chalcogenide glasses and films.", "g_per_cm3": 4.96}, "thermal_conductivity": {"method": "Calculated by the harmonic theory of Allen and Feldman, in r²SCAN+rVV10 without spin, by our plane-wave PAW DFT code. That relaxed the cell's atoms again at its volume, to 0.003 eV/Å, and found its force constants by perturbation theory, at 300 eV and Γ. They were interpolated to 4×4×4 wavevectors, with the long-ranged forces of the Born charges. A mode's diffusivity sums its couplings to the others by the heat flux, and we gave that sum's delta function a Gaussian's standard deviation of 0.44 meV, which is four spacings of the lower half of the modes. The modes have Bose–Einstein statistics, and the structure is frozen at every temperature. Anharmonicity, the long free paths of sound waves, any electrons' heat and a film's interfaces are left out.", "known_error": "It usually reads low, and it failed its check on changes. For about 35 chalcogenide glasses and films at room temperature, it gave a median of about 0.75 of the measured value, and 0.6 to 1.15 for eight in ten. Most bulk selenides read about 0.7, as did Ge₂Sb₂Te₅, the best-measured film, while one laboratory's films and two Te-rich glasses mostly read high. It followed the changes among bulk Ge–Ga–Se glasses, but among like tellurides it did worse than assuming none. Other temperatures are unchecked, and many such glasses soften or crystallise below 600 K.", "at_300_k_w_per_m_k": 0.175, "along_x_y_and_z_at_300_k_w_per_m_k": [0.189, 0.163, 0.174], "by_temperature_w_per_m_k": {"100 K": 0.156, "150 K": 0.167, "200 K": 0.171, "250 K": 0.174, "300 K": 0.175, "400 K": 0.177, "500 K": 0.177, "600 K": 0.178}}, "dielectric_response": {"method": "Perturbation theory in r²SCAN+rVV10 by our DFT code, on one shifted k-point, with the ions' part from the harmonic modes at Γ. One soft mode can dominate that part in a cell.", "known_error": "These weren't checked against measurements, and defect levels in a quenched cell's gap can inflate them. In 99 chalcogenide cells the electronic constant was a median 6% above that of a method in VASP, and the static one 9%. In this cell, the program warned that the k-points may be too few for this response.", "electronic_dielectric_constant": 16.3, "static_dielectric_constant": 25.2, "mean_born_charges_e": {"Ge": 1.12, "Si": 0.65, "Te": -1.59}}, "run_times": ["r²SCAN+rVV10 relaxation, perturbation theory with a field and Allen–Feldman sums in our DFT code (100 atoms): 1,004 s on 16 vCPUs (AMD EPYC)."]}